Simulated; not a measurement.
{"material": "amorphous Ge₃₅Te₃₅Se₃₀", "nominal_atomic_percent": {"Ge": 35.0, "Se": 30.0, "Te": 35.0}, "how_its_cells_were_made": "A learned potential (a NEP) cooled 6 melts of about 100 atoms (starting temperature 1200 K) at 0.7 K/ps, under 0.3 GPa, and another, PET-MAD, annealed them. VASP, in r²SCAN+rVV10 without spin, then relaxed each glass's atoms and volume at 0 K. The melts were cooled under a load, which was chosen to bring six trial glasses near their measured densities. So fast a quench leaves more disorder than a real glass has, and the composition may really crystallise or unmix.", "cell": "Number 3 of 6. One cell's values scatter about the glass's.", "atoms_in_the_cell": {"Ge": 35, "Se": 30, "Te": 35}, "structure": {"method": "A learned potential's quench, last relaxed in r²SCAN+rVV10 by our DFT code.", "cubic_cell_side_angstrom": 14.61, "positions_angstrom": {"Ge": [[3.19, 6.67, 3.64], [4.23, 3.25, 1.12], [11.44, 3.83, 12.06], [3.26, 2.08, 12.2], [8.48, 9.48, 3.1], [10.06, 8.2, 12.86], [11.44, 14.6, 7.76], [11.64, 11.42, 11.24], [0.14, 8.08, 8.02], [5.73, 12.2, 8.92], [6.43, 6.05, 1.0], [14.21, 11.83, 8.17], [8.36, 13.13, 2.29], [9.16, 5.71, 9.74], [9.4, 6.48, 4.54], [8.47, 13.84, 7.1], [4.91, 0.37, 6.76], [0.4, 3.68, 7.81], [10.85, 1.27, 1.84], [4.47, 13.16, 12.23], [9.93, 11.59, 14.27], [2.21, 1.21, 5.37], [11.68, 5.54, 10.2], [3.22, 10.4, 10.57], [5.97, 5.74, 12.24], [0.08, 1.19, 2.01], [13.68, 9.06, 12.57], [3.28, 14.43, 1.06], [11.79, 4.77, 14.33], [12.5, 6.06, 6.03], [3.78, 4.18, 9.63], [11.02, 0.05, 12.45], [1.19, 8.24, 1.6], [12.68, 4.09, 2.97], [6.62, 6.99, 8.11]], "Se": [[6.37, 10.2, 2.39], [8.92, 6.2, 12.26], [5.38, 14.55, 9.05], [12.41, 7.68, 7.82], [1.76, 2.46, 3.43], [8.74, 7.87, 8.69], [5.36, 7.45, 14.12], [3.86, 2.51, 6.52], [6.99, 0.41, 5.6], [11.81, 7.01, 3.97], [3.22, 8.88, 2.73], [11.87, 12.04, 8.88], [10.39, 13.41, 5.84], [7.76, 11.69, 7.82], [9.69, 12.74, 11.73], [13.76, 3.86, 0.65], [8.76, 8.81, 5.37], [14.58, 4.96, 5.76], [5.98, 11.58, 11.26], [7.95, 13.05, 14.61], [13.93, 11.01, 5.99], [2.33, 12.73, 11.31], [8.79, 0.77, 2.9], [3.37, 13.72, 5.46], [8.46, 9.61, 13.79], [13.3, 11.65, 12.87], [11.08, 9.12, 10.87], [5.04, 1.05, 1.98], [2.45, 1.98, 10.01], [9.31, 0.64, 8.79]], "Te": [[6.43, 12.33, 3.84], [10.3, 11.32, 2.7], [10.17, 3.87, 1.62], [1.31, 11.37, 0.65], [13.89, 9.92, 2.14], [4.27, 12.19, 0.06], [13.01, 0.15, 10.79], [1.25, 9.11, 5.91], [1.1, 13.96, 8.7], [3.3, 6.79, 6.27], [3.32, 4.67, 12.35], [6.73, 3.67, 14.59], [1.15, 5.74, 2.37], [10.64, 4.36, 6.66], [12.09, 7.47, 14.49], [12.03, 14.21, 0.24], [1.21, 6.09, 9.39], [5.25, 5.05, 3.15], [1.67, 8.71, 13.66], [5.59, 0.95, 12.5], [1.41, 13.42, 2.71], [13.96, 6.22, 11.45], [5.89, 8.05, 5.81], [3.78, 10.86, 7.97], [12.58, 1.28, 3.8], [1.66, 1.01, 13.96], [0.37, 9.94, 9.89], [6.77, 4.48, 7.41], [4.98, 7.36, 10.08], [8.83, 7.15, 1.86], [6.34, 3.28, 9.86], [13.81, 2.6, 11.69], [12.39, 3.43, 8.7], [14.53, 0.78, 6.57], [9.5, 2.13, 12.33]]}}, "density": {"method": "The volume that VASP's r²SCAN+rVV10 gave after the learned potential's quench.", "known_error": "It was about 4% under the measured density in 32 chalcogenide glasses and films.", "g_per_cm3": 4.99}, "thermal_conductivity": {"method": "Calculated by the harmonic theory of Allen and Feldman, in r²SCAN+rVV10 without spin, by our plane-wave PAW DFT code. That relaxed the cell's atoms again at its volume, to 0.003 eV/Å, and found its force constants by perturbation theory, at 300 eV and Γ. They were interpolated to 4×4×4 wavevectors, with the long-ranged forces of the Born charges. A mode's diffusivity sums its couplings to the others by the heat flux, and we gave that sum's delta function a Gaussian's standard deviation of 0.34 meV, which is four spacings of the lower half of the modes. The modes have Bose–Einstein statistics, and the structure is frozen at every temperature. Anharmonicity, the long free paths of sound waves, any electrons' heat and a film's interfaces are left out.", "known_error": "It usually reads low, and it failed its check on changes. For about 35 chalcogenide glasses and films at room temperature, it gave a median of about 0.75 of the measured value, and 0.6 to 1.15 for eight in ten. Most bulk selenides read about 0.7, as did Ge₂Sb₂Te₅, the best-measured film, while one laboratory's films and two Te-rich glasses mostly read high. It followed the changes among bulk Ge–Ga–Se glasses, but among like tellurides it did worse than assuming none. Other temperatures are unchecked, and many such glasses soften or crystallise below 600 K.", "at_300_k_w_per_m_k": 0.147, "along_x_y_and_z_at_300_k_w_per_m_k": [0.139, 0.149, 0.153], "by_temperature_w_per_m_k": {"100 K": 0.136, "150 K": 0.142, "200 K": 0.145, "250 K": 0.146, "300 K": 0.147, "400 K": 0.148, "500 K": 0.148, "600 K": 0.148}}, "dielectric_response": {"method": "Perturbation theory in r²SCAN+rVV10 by our DFT code, on one shifted k-point, with the ions' part from the harmonic modes at Γ. One soft mode can dominate that part in a cell.", "known_error": "These weren't checked against measurements, and defect levels in a quenched cell's gap can inflate them. In 99 chalcogenide cells the electronic constant was a median 6% above that of a method in VASP, and the static one 9%. In this cell, the program warned that the k-points may be too few for this response.", "electronic_dielectric_constant": 11.6, "static_dielectric_constant": 20.5, "mean_born_charges_e": {"Ge": 2.28, "Se": -1.77, "Te": -0.77}}, "run_times": ["r²SCAN+rVV10 relaxation, perturbation theory with a field and Allen–Feldman sums in our DFT code (100 atoms): 1,059 s on 16 vCPUs (AMD EPYC)."]}